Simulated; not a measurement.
{"formula": "K2TiOSe2", "space_group": "C2/m", "property": "electric field gradients and quadrupole couplings", "method": {"name": "r²SCAN+rVV10", "program": "dft", "known_error": "In our tests on 74 crystals, 83 quadrupole couplings of various elements lay typically 10% from the measured ones, and within 25% four times in five, though small ones can be far off."}, "notes": ["The gradients are for atoms at rest. Vzz is the tensor's principal value of largest size. A coupling is the size of eQVzz/h, for the isotope's tabulated quadrupole moment Q (Stone, IAEA, INDC(NDS)-0833, 2021). A site's number counts its element's sites in the structure's order.", "The remaining notes are on the crystal's structure and ground state.", "The gap in r²SCAN+rVV10 is typically 20 to 30% too narrow, by our tests."], "caution": "Some of these results are doubtful; see the notes after them.", "values": {"sites": {"K1": {"Vzz_1e21_V_per_m2": 1.19, "asymmetry": 0.23, "isotope": "39K", "quadrupole_coupling_size_MHz": 1.73, "highest_NQR_line_MHz": 0.874}, "K2": {"Vzz_1e21_V_per_m2": 1.64, "asymmetry": 0.21, "isotope": "39K", "quadrupole_coupling_size_MHz": 2.39, "highest_NQR_line_MHz": 1.21}, "Ti": {"Vzz_1e21_V_per_m2": 4.71, "asymmetry": 0.89, "Vzz_axis": "along b", "isotope": "49Ti", "quadrupole_coupling_size_MHz": 28.1, "highest_NQR_line_MHz": 5.52}, "O": {"Vzz_1e21_V_per_m2": -0.9, "asymmetry": 0.77, "isotope": "17O", "quadrupole_coupling_size_MHz": 0.555, "highest_NQR_line_MHz": 0.152}, "Se1": {"Vzz_1e21_V_per_m2": -1.85, "asymmetry": 0.16}, "Se2": {"Vzz_1e21_V_per_m2": -2.09, "asymmetry": 0.2}}}, "structure": {"cell": {"a": 14.321, "b": 6.546, "c": 9.668, "beta": 130.38}, "sites": [["K", "4i", 0.0689, 0, 0.3249], ["K", "4i", 0.3317, 0, 0.2095], ["Ti", "4i", 0.3873, 0, 0.8341], ["O", "4g", 0, 0.307, 0], ["Se", "4i", 0.1992, 0, 0.7772], ["Se", "4i", 0.3721, 0, 0.5771]], "relaxed_in": "r²SCAN+rVV10", "starting_structure": "a calculated one, made by putting other elements into a structure from the Materials Project or the Crystallography Open Database and relaxing it with the learned potential PET-OMat"}, "ground_state": {"method": "r²SCAN+rVV10", "program": "dft", "energy_above_hull_meV_per_atom": 82, "magnetic_order": "none"}, "notes_on_the_results": {"notes": ["Where the asymmetry is near 1, Vzz's sign and axis say little."]}, "run_times": {"this_property": ["r²SCAN+rVV10 single point with electric field gradients (12 atoms, 135 k-points): 7 s on 16 vCPUs (AMD EPYC)."]}}